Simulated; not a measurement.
{"formula": "ZrTaSe4", "space_group": "C2/m", "property": "electric field gradients and quadrupole couplings", "method": {"name": "r²SCAN+rVV10", "program": "dft", "known_error": "In our tests on 74 crystals, 83 quadrupole couplings of various elements lay typically 10% from the measured ones, and within 25% four times in five, though small ones can be far off."}, "notes": ["The gradients are for atoms at rest. Vzz is the tensor's principal value of largest size. A coupling is the size of eQVzz/h, for the isotope's tabulated quadrupole moment Q (Stone, IAEA, INDC(NDS)-0833, 2021). A site's number counts its element's sites in the structure's order.", "Spin–orbit coupling is left out, which can move the gradients at and beside Ta. In our tests it moved some heavy elements' by next to nothing, and Bi's in Bi₂Se₃ by over half."], "caution": "Some of these results are doubtful; see the notes after them.", "structure": {"cell": {"a": 14.01, "b": 3.617, "c": 6.3, "beta": 117.11}, "sites": [["Zr", "2a", 0, 0, 0], ["Ta", "2d", 0, 0.5, 0.5], ["Se", "4i", 0.1282, 0, 0.4715], ["Se", "4i", 0.3702, 0, 0.046]], "relaxed_in": "r²SCAN+rVV10", "starting_structure": "a calculated one from the Alexandria database"}, "values": {"sites": {"Zr": {"Vzz_1e21_V_per_m2": -4.52, "asymmetry": 0.34, "isotope": "91Zr", "quadrupole_coupling_size_MHz": 19.2, "highest_NQR_line_MHz": 5.65}, "Ta": {"Vzz_1e21_V_per_m2": -14.5, "asymmetry": 0.41, "Vzz_axis": "at 51° to its shortest bond (to Se)", "isotope": "181Ta", "quadrupole_coupling_size_MHz": 1108, "highest_NQR_line_MHz": 233}, "Se1": {"Vzz_1e21_V_per_m2": -3.64, "asymmetry": 0.78}, "Se2": {"Vzz_1e21_V_per_m2": 3.3, "asymmetry": 0.19}}}, "ground_state": {"method": "r²SCAN+rVV10", "program": "dft", "energy_above_hull_meV_per_atom": 39, "magnetic_order": "none"}, "notes_on_the_results": {"notes": ["By Löwdin's projections, Ta's d orbitals hold 3.74 electrons, and dxy + dx²−y² − (dxz + dyz)/2 − dz² is −0.08, with z along the axis of Vzz. These counts move charge from anions to cations, so they compare only between sites with like neighbours, and to about 0.03 electron. A positive imbalance makes Vzz more positive, but uneven p orbitals, which aren't counted, often outweigh it.", "At Zr, Se1 and Se2, a coarser mesh of k-points may change the gradient by up to a quarter, or by 0.04 × 10²¹ V/m² where it is small."]}, "run_times": {"this_property": ["r²SCAN+rVV10 single point with electric field gradients, 2 runs (6 atoms): 14 s (1,296 k-points) and 29 s (3,000 k-points) on 16 vCPUs (AMD EPYC).", "r²SCAN+rVV10 single point (6 atoms, 648 k-points): 12 s on 16 vCPUs (AMD EPYC).", "Together these used 15 vCPU-minutes."]}}